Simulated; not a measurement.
{"material": "amorphous SiO₂/largely crystalline HfO₂ with an oxide layer of Li, at 3.6×10¹⁴ cations/cm²", "family": "thinner and thicker dipole layers between amorphous silica and largely crystalline hafnia", "design": {"dopant": "Li", "codopant": null, "share": 50, "cations": 4}, "added_cations_1e14_per_cm2": {"Li": 3.63}, "method": "Learned potentials made this structure. NEP89 quenched the two films, and PET-MAD relaxed them, and then, with every mass set to 25 u, melted the middle of the stack at 5000 K, held it at 3200 K for 4.5 ps, cooled it to 1400 K in 9 ps and then to 100 K, and relaxed it. r²SCAN at 500 eV (PAW, Γ point, dipole correction) then relaxed it for up to 12 steps, towards 0.12 eV/Å. Atoms tagged 0 stayed where the potentials put them, and those tagged 2 moved as one body. The undoped stacks' and crystalline oxides' values were calculated beforehand in the DFT code, with the same PAW files. A threshold shift is the vacuum step of a blank, which is the same stack with a layer of HfO₂, less this stack's. The blank's layer has as many cations as this one. What HSE06 adds to the blank is taken from a blank with eight. No cell was tested for whether bonds still join the silica to the hafnia.", "check_against_measurements": "At this dose the method failed its check. With La, Al and Y, mean shifts from the blank were 0.165 V off, where predicting no shift gives 0.166, though the three came out in the measured order. From the stack with no layer, which wasn't the check's zero, they were 0.05 V off. The measured values were interpolated or scaled from other doses, and the other elements and quantities are unchecked at this one. No measured shift was compared for Li.", "limits": "There is no silicon channel, gate metal or fixed charge, and the layer was put at the interface by hand. The potentials have no explicit long-range electrostatics. PET-MAD's energies favour large dipoles more than r²SCAN's do, so it probably exaggerates differences between layers. The slab's free faces can set its gap. The melt's height is fixed by an assumed volume for each oxide, which the added thickness mostly repeats.", "note": "This is one small glass. Its step scatters from glass to glass by 0.6 to 1.2 V, depending on the layer, so only the mean of many is a prediction. A state's shares are as the DFT code divides it among the atoms, and another division would give other shares.", "zero_of_the_shifts": "The blank only adds HfO₂ to HfO₂, which should shift nothing, yet its vacuum step lies 0.21 ± 0.05 V from that of the stack with no layer, for an unknown cause. So the zero of these shifts is unsure by about that much, and those from the blank were mostly more negative than the measured ones.", "threshold_shift_of_all_cells_V": {"mean": -0.721, "standard_error": 0.085, "cells": 127, "mean_from_the_stack_with_no_layer": -0.509}, "r2SCAN": {"vacuum_step_hafnia_less_silica_eV": -0.422, "slab_gap_eV": 3.815, "highest_filled_state_shares": {"O": 0.93, "Si": 0.05, "Hf": 0.01, "Li": 0.01}, "lowest_empty_state_shares": {"O": 0.4, "Si": 0.01, "Hf": 0.59, "Li": 0.0}, "threshold_shift_V": 0.097, "largest_force_left_eV_per_angstrom": 0.117, "dopants": {"Li": {"effective_coordination_number": 2.91, "oxygen_bond_angstrom": 1.939, "share_of_its_oxygens_on_Si": 0.5, "share_of_its_oxygens_on_Hf": 0.58}}, "Si_O_Si_bridges": 44, "oxygens_on_one_Si": 9, "O_O_bonds": 0}, "structure_from_the_learned_potentials": {"cell_angstrom": [10.5, 10.5, 27.0], "elements": "O Si O O O O Si O O O Si O O O Si O O Si O Si O Si O O O Si O Si Si O Si Si O O O O Si O O O O O Si O O O O O Si Si Si Si O O O O O O O O Si O O Si Si Si O O Si O Si O Hf O O O Hf Hf Hf O O O Hf Hf O O O Hf Hf O O Hf O O O O Hf O O Hf Hf Hf O O O O O O Hf O Hf O O O O O Hf O Hf Hf O Hf O Hf O O O O O O Hf O Hf O O O O O Hf Hf O O O O Li Li Li O Li O", "tags": "101011110110010110111010100010111101110000100001001010100100000101101100222222211122122112121111122112221122211121212121212121212211221212111211111111", "positions_angstrom": [[4.08, 5.391, 14.824], [9.276, 6.598, 8.784], [1.537, 10.066, 10.335], [2.996, 5.014, 5.067], [6.678, 0.351, 16.614], [8.676, 5.908, 12.912], [0.575, 3.514, 13.125], [9.103, 0.307, 10.159], [1.563, 6.036, 6.798], [8.739, 6.262, 10.255], [0.147, 0.267, 10.841], [9.256, 2.443, 7.352], [2.486, 1.594, 8.792], [8.63, 8.384, 11.808], [8.118, 1.306, 7.241], [10.264, 10.288, 12.298], [5.684, 0.957, 13.248], [5.619, 5.34, 8.338], [7.828, 9.615, 13.799], [2.89, 0.38, 9.823], [10.111, 10.246, 14.675], [3.418, 9.474, 7.321], [4.043, 0.893, 10.912], [8.483, 7.932, 8.266], [1.725, 4.604, 13.674], [4.455, 5.193, 5.77], [5.246, 6.572, 5.408], [1.819, 4.564, 6.134], [3.122, 5.596, 13.569], [4.248, 5.209, 7.428], [6.277, 9.89, 13.375], [0.113, 3.184, 10.193], [2.238, 10.142, 13.995], [8.964, 2.962, 10.135], [0.328, 7.123, 8.73], [6.524, 6.756, 11.628], [9.386, 9.286, 13.236], [0.568, 4.01, 11.506], [0.644, 3.569, 8.639], [4.739, 2.2, 7.484], [10.146, 8.079, 6.356], [4.772, 8.794, 6.745], [8.181, 6.818, 11.706], [6.522, 4.073, 7.819], [7.016, 1.912, 6.207], [3.622, 9.763, 8.924], [6.17, 6.789, 7.866], [6.067, 9.715, 11.7], [5.922, 2.996, 6.728], [5.887, 7.631, 6.492], [8.062, 1.618, 10.048], [8.675, 8.676, 6.84], [10.128, 7.942, 13.697], [8.685, 10.321, 6.889], [0.673, 1.76, 10.663], [0.257, 4.085, 6.031], [2.465, 3.141, 6.656], [9.535, 3.568, 13.593], [2.119, 8.528, 7.174], [7.323, 1.287, 8.655], [10.026, 3.853, 7.485], [3.101, 0.407, 6.588], [5.366, 3.873, 5.468], [5.564, 5.408, 11.576], [0.922, 7.451, 7.237], [1.105, 0.6, 14.469], [6.773, 1.645, 11.019], [9.201, 5.213, 7.885], [5.51, 0.797, 11.609], [5.397, 5.174, 9.937], [3.167, 1.871, 7.336], [7.318, 8.254, 6.002], [9.706, 2.448, 20.403], [8.351, 9.451, 21.864], [3.101, 5.947, 21.874], [8.351, 5.947, 21.865], [9.719, 5.946, 20.397], [7.05, 4.195, 21.503], [9.719, 9.449, 20.395], [9.622, 2.92, 18.105], [4.325, 6.105, 18.266], [9.354, 7.729, 16.122], [1.804, 7.697, 21.504], [7.056, 7.698, 21.495], [10.354, 5.03, 15.74], [8.293, 0.711, 19.913], [5.901, 2.45, 21.932], [5.444, 6.12, 16.236], [0.56, 6.682, 14.805], [3.043, 4.19, 19.922], [1.683, 9.548, 17.992], [1.796, 0.699, 21.511], [7.347, 3.308, 15.818], [4.229, 9.409, 18.229], [9.561, 5.801, 18.29], [7.034, 5.748, 17.682], [2.807, 7.71, 17.782], [0.649, 2.448, 21.933], [5.572, 4.195, 20.119], [5.725, 2.136, 16.678], [0.399, 4.392, 17.474], [4.467, 5.948, 20.401], [0.323, 4.195, 20.12], [5.911, 5.953, 21.923], [4.059, 7.72, 16.229], [6.636, 8.024, 16.74], [3.055, 7.7, 19.919], [5.571, 0.702, 20.119], [4.454, 2.449, 20.41], [1.367, 7.834, 16.23], [5.25, 9.478, 16.422], [1.93, 5.69, 17.732], [5.912, 9.446, 21.925], [5.33, 9.078, 14.363], [5.582, 7.699, 20.107], [1.185, 0.748, 16.17], [7.05, 0.7, 21.502], [4.095, 0.783, 16.277], [4.466, 9.449, 20.403], [7.728, 4.417, 13.927], [3.092, 2.45, 21.892], [0.116, 9.402, 16.624], [8.294, 4.189, 19.915], [7.884, 3.935, 17.78], [0.66, 5.951, 21.927], [6.375, 4.282, 12.436], [3.1, 9.451, 21.875], [6.798, 2.43, 18.295], [0.323, 0.702, 20.12], [3.042, 0.711, 19.924], [2.67, 0.885, 17.68], [5.015, 4.105, 16.691], [1.798, 4.195, 21.51], [8.343, 2.45, 21.882], [2.299, 6.986, 13.744], [0.333, 7.698, 20.11], [4.205, 2.312, 18.303], [8.306, 7.7, 19.91], [8.273, 7.428, 17.768], [3.438, 4.236, 17.885], [1.897, 2.958, 17.463], [0.659, 9.445, 21.926], [9.318, 9.352, 18.17], [1.07, 2.041, 13.658], [7.616, 9.241, 10.512], [3.198, 8.653, 14.071], [7.823, 0.638, 18.124], [4.039, 5.55, 12.192], [7.768, 7.669, 14.925], [6.911, 5.962, 14.908]]}, "structure_after_r2SCAN": {"cell_angstrom": [10.5, 10.5, 27.0], "elements": "O Si O O O O Si O O O Si O O O Si O O Si O Si O Si O O O Si O Si Si O Si Si O O O O Si O O O O O Si O O O O O Si Si Si Si O O O O O O O O Si O O Si Si Si O O Si O Si O Hf O O O Hf Hf Hf O O O Hf Hf O O O Hf Hf O O Hf O O O O Hf O O Hf Hf Hf O O O O O O Hf O Hf O O O O O Hf O Hf Hf O Hf O Hf O O O O O O Hf O Hf O O O O O Hf Hf O O O O Li Li Li O Li O", "tags": "101011110110010110111010100010111101110000100001001010100100000101101100222222211122122112121111122112221122211121212121212121212211221212111211111111", "positions_angstrom": [[3.796, 5.317, 14.928], [9.276, 6.598, 8.784], [1.546, 10.104, 10.336], [2.996, 5.014, 5.067], [6.636, 0.364, 16.265], [8.886, 6.098, 12.974], [0.556, 3.554, 12.981], [9.184, 0.378, 9.943], [1.563, 6.036, 6.798], [8.768, 6.245, 10.26], [0.158, 0.355, 10.745], [9.256, 2.443, 7.352], [2.486, 1.594, 8.792], [8.661, 8.457, 11.667], [8.118, 1.306, 7.241], [10.079, 10.559, 12.178], [5.696, 0.951, 13.15], [5.619, 5.34, 8.338], [7.805, 9.602, 13.666], [2.908, 0.395, 9.821], [10.047, 10.378, 14.493], [3.418, 9.474, 7.321], [4.078, 0.965, 10.851], [8.483, 7.932, 8.266], [1.6, 4.679, 13.619], [4.455, 5.193, 5.77], [5.246, 6.572, 5.408], [1.819, 4.564, 6.134], [3.046, 5.612, 13.545], [4.248, 5.209, 7.428], [6.278, 9.877, 13.192], [0.13, 3.241, 10.169], [2.165, 10.196, 13.677], [8.987, 3.02, 10.107], [0.328, 7.123, 8.73], [6.612, 6.755, 11.677], [9.379, 9.421, 13.096], [0.648, 4.13, 11.396], [0.644, 3.569, 8.639], [4.739, 2.2, 7.484], [10.146, 8.079, 6.356], [4.772, 8.794, 6.745], [8.266, 6.881, 11.7], [6.522, 4.073, 7.819], [7.016, 1.912, 6.207], [3.622, 9.763, 8.924], [6.17, 6.789, 7.866], [6.126, 9.788, 11.506], [5.922, 2.996, 6.728], [5.887, 7.631, 6.492], [8.107, 1.668, 10.009], [8.675, 8.676, 6.84], [10.373, 8.21, 13.394], [8.685, 10.321, 6.889], [0.719, 1.837, 10.638], [0.257, 4.085, 6.031], [2.465, 3.141, 6.656], [9.482, 3.508, 13.261], [2.119, 8.528, 7.174], [7.323, 1.287, 8.655], [10.026, 3.853, 7.485], [3.101, 0.407, 6.588], [5.366, 3.873, 5.468], [5.629, 5.422, 11.591], [0.922, 7.451, 7.237], [1.087, 0.658, 14.252], [6.827, 1.737, 10.987], [9.201, 5.213, 7.885], [5.558, 0.864, 11.511], [5.412, 5.227, 9.944], [3.167, 1.871, 7.336], [7.318, 8.254, 6.002], [9.64, 2.492, 20.061], [8.286, 9.496, 21.521], [3.035, 5.991, 21.531], [8.285, 5.991, 21.523], [9.653, 5.99, 20.054], [6.984, 4.239, 21.16], [9.653, 9.493, 20.052], [9.533, 2.965, 17.795], [4.232, 6.143, 17.933], [9.234, 7.758, 15.72], [1.738, 7.741, 21.161], [6.99, 7.742, 21.152], [10.044, 5.01, 15.442], [8.227, 0.756, 19.571], [5.836, 2.494, 21.589], [5.402, 6.198, 16.05], [0.342, 6.671, 14.423], [2.977, 4.234, 19.58], [1.629, 9.518, 17.678], [1.731, 0.744, 21.168], [7.353, 3.293, 15.506], [4.149, 9.532, 17.906], [9.517, 5.863, 17.96], [6.989, 5.82, 17.439], [2.675, 7.68, 17.443], [0.583, 2.492, 21.59], [5.506, 4.239, 19.776], [5.684, 2.14, 16.351], [0.306, 4.404, 17.129], [4.401, 5.992, 20.058], [0.257, 4.239, 19.778], [5.845, 5.997, 21.581], [3.965, 7.792, 15.933], [6.555, 8.071, 16.493], [2.989, 7.744, 19.577], [5.505, 0.746, 19.776], [4.389, 2.493, 20.068], [1.215, 7.742, 15.942], [5.167, 9.52, 16.131], [1.837, 5.689, 17.424], [5.846, 9.49, 21.582], [5.297, 9.01, 14.081], [5.516, 7.743, 19.764], [1.196, 0.74, 15.926], [6.984, 0.744, 21.16], [4.053, 0.819, 15.929], [4.4, 9.493, 20.06], [7.804, 4.446, 13.856], [3.027, 2.495, 21.549], [0.087, 9.386, 16.311], [8.228, 4.233, 19.572], [7.771, 3.97, 17.504], [0.594, 5.995, 21.585], [6.484, 4.266, 12.35], [3.034, 9.495, 21.532], [6.762, 2.402, 17.967], [0.257, 0.746, 19.777], [2.976, 0.755, 19.582], [2.667, 0.865, 17.389], [5.163, 4.15, 16.527], [1.732, 4.239, 21.167], [8.277, 2.494, 21.54], [2.234, 6.999, 13.536], [0.268, 7.742, 19.768], [4.142, 2.346, 17.951], [8.24, 7.744, 19.567], [8.242, 7.47, 17.442], [3.383, 4.261, 17.484], [1.833, 3.0, 17.097], [0.593, 9.489, 21.584], [9.275, 9.36, 17.829], [1.109, 2.127, 13.521], [7.684, 9.268, 10.321], [3.085, 8.671, 13.789], [7.815, 0.696, 17.756], [4.129, 5.527, 12.28], [7.557, 7.761, 14.696], [6.79, 6.0, 14.654]]}, "run_times": ["melt and quench of 2 cells with the learned potential PET-MAD, 64 runs (150 atoms): 2,123 to 4,184 s each on 4 vCPUs (AMD EPYC, Intel Xeon).", "r²SCAN relaxation, 127 runs (150 atoms): 63 to 584 s each on 16 vCPUs (AMD EPYC, Intel Xeon).", "HSE06 single point, 4 runs (150 atoms): 293 to 664 s each on 16 vCPUs (AMD EPYC)."]}